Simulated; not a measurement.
{"formula": "Ba2LaSbO6", "space_group": "R-3", "property": "surface energy and band edges", "of": {"face": "(0 1 -1 2)", "terminations": ["O, with 2 Ba at 0.18 Å beneath it as cut", "2 O, with LaSb at 0.21 Å beneath it as cut"]}, "method": {"name": "r²SCAN on a slab, with HSE06 for the band edges that are marked so", "program": "dft", "known_error": "In our tests on ten faces, ionisation energies were on average 0.4 eV off in HSE06 and 0.8 in r²SCAN, and up to 1.1 and 1.7 too low (MgO), and seven faces' affinities 0.3 and 0.4 eV off on average, and up to 0.9 and 1.2; the surface energy is untested."}, "notes": ["The band edges are the crystal's own, and leave out the face's states in the gap, which either side may hold.", "The cut breaks 16.0 Ba–O (2.78 to 3.11 Å), 2.7 La–O (2.37 Å) and 2.7 Sb–O (2.00 Å) bonds per nm², besides 5.3 Ba–O (3.37 Å) contacts, for the two new faces together.", "The slab's two sides differ, so its energy and stress are their means, and any pair of numbers is in the order of the terminations.", "The slab is bare and stoichiometric. A learned potential (PET-OMat) chose its cut and starting positions, from which r²SCAN relaxed it, with its middle held. A reconstruction may have been missed.", "The values leave out spin–orbit coupling.", "The remaining notes are on the crystal's structure and ground state.", "The gap in r²SCAN is typically 20 to 30% too narrow, by our tests."], "caution": "Some of these results are doubtful; see the notes after them.", "values": {"mean_surface_energy_J_per_m2": 0.97, "ionisation_energy_eV": [4.27, 5.24], "electron_affinity_eV": [-0.64, 0.33], "ionisation_energy_hse06_eV": [4.97, 5.9], "electron_affinity_hse06_eV": [-0.89, 0.05], "filled_surface_states_above_valence_top_eV": 0.37, "empty_surface_states_below_conduction_bottom_eV": 1.76, "mean_tensile_surface_stress_averaged_over_directions_N_per_m": 1.3, "outer_atoms_move_out_from_slab_middle_A": [{"O": -0.08}, {"O": -0.15}]}, "structure": {"cell": {"a": 6.14, "c": 14.852}, "sites": [["Ba", "6c", 0, 0, 0.2517], ["La", "3a", 0, 0, 0], ["Sb", "3b", 0, 0, 0.5], ["O", "18f", 0.031, 0.4669, 0.2441]], "relaxed_in": "r²SCAN", "starting_structure": "a calculated one from the Materials Project", "slab": {"atoms": 50, "thickness_A": 21.6, "surface_cell": {"a": 6.09, "b": 6.14, "gamma": 90.0}}}, "ground_state": {"method": "r²SCAN", "program": "dft", "energy_above_hull_meV_per_atom": 0, "magnetic_order": "none"}, "notes_on_the_results": {"notes": ["The lowest of the face's empty states lies only 1.11 eV under the lower of the two vacuum levels. If it's on that side, it may reach well outside the face."]}, "run_times": {"this_property": ["The learned potential PET-OMat, first guess at the structure, which DFT may not use (10 atoms): 8 s on 4 vCPUs (AMD EPYC).", "The learned potential PET-OMat, screening and relaxations of candidate slabs, 3 runs (at most 128 atoms): from 59 s (1 face) to 6.1 min (12 faces) on 16 vCPUs (Intel Xeon), summing to 8.2 min.", "r²SCAN single point, 8 runs (cell with vacuum): from 20 s (40 atoms, 12 k-points) to 52 s (50 atoms, 16 k-points) on 16 vCPUs (AMD EPYC), summing to 4.4 min.", "r²SCAN single point, 5 runs: from 32 s (10 atoms, 96 k-points) to 94 s (40 atoms, 4 k-points, cell with vacuum) on 4 vCPUs (Intel Xeon), summing to 4.4 min.", "r²SCAN relaxation in a fixed cell, 6 runs (cell with vacuum): from 21 s (40 atoms, 6 k-points, 6 steps) to 55 s (50 atoms, 9 k-points, 8 steps) on 16 vCPUs (AMD EPYC), summing to 3.5 min.", "r²SCAN single point with band energies, 3 runs (cell with vacuum): from 65 s (60 atoms, 12 k-points, bands at 20 k-points) to 81 s (80 atoms, 8 k-points, bands at 17 k-points) on 16 vCPUs (AMD EPYC), summing to 3.8 min.", "r²SCAN single point with band energies, 2 runs (10 atoms, bands at 1 k-point): 6 s (3×3×3 k-mesh) and 6 s (50 k-points) on 4 vCPUs (AMD EPYC).", "HSE06 single point with band energies (10 atoms, 3×3×3 k-mesh, bands at 1 k-point): 8 s on 16 vCPUs (AMD EPYC).", "HSE06 single point, 3 runs (4 k-points, cell with vacuum): from 5.6 min (30 atoms) to 89 min (60 atoms) on 16 vCPUs (AMD EPYC), summing to 1.8 h.", "Together these used 34 vCPU-hours.", "These runs were for 3 cuts of its faces together."]}}